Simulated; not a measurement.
{"formula": "BaMnF5", "space_group": "P2_12_12_1", "property": "relaxed structure and formation energy", "method": {"name": "r²SCAN+U (U = 1.7 eV on Mn)", "program": "dft", "known_error": "On oxides and halides with a U in our tests, it missed measured formation enthalpies by 0.03 eV per atom and volumes by 1% on average. Its competing phases and elements may have used one too. Put on one zero, their energies agreed within 0.13 meV per atom in nine of ten, but about one magnetic run in fifty ended in another state."}, "notes": ["The hull is built from a list of measured and predicted phases of these elements, in the same method. Most of those were relaxed by a learned potential and then loosely by DFT, which in a few left the potential's cell as it was.", "The energies of the metals with a U, and of O₂, F₂ and Cl₂, each have a shift that is fitted to measured formation enthalpies.", "In our tests on fluorides of Cr and Co, the method favoured the metal's higher valence by about 0.2 eV per metal atom, which bears on the energy above the hull.", "A label such as F1 counts that element's sites, in the structure's order.", "The formation energy is relative to bcc Ba, Mn's fitted energy and F₂'s fitted energy.", "In our tests on five chlorides and bromides, the gap in r²SCAN with a U was up to 1.5 eV too narrow. We have tested no fluoride, whose gap may be several eV too narrow.", "r²SCAN+U can choose the wrong magnetic order, or give one to a crystal that really has none."], "caution": "Some of these results are doubtful; see the notes after them.", "structure": {"cell": {"a": 4.836, "b": 5.82, "c": 14.148}, "sites": [["Ba", "4a", 0.2362, 0.1301, 0.1617], ["Mn", "4a", 0.1568, 0.114, 0.4159], ["F", "4a", -0.0012, 0.8857, 0.4874], ["F", "4a", 0.0533, 0.8755, 0.003], ["F", "4a", 0.1463, 0.615, 0.1651], ["F", "4a", 0.1942, 0.1293, 0.8226], ["F", "4a", 0.2047, 0.6465, 0.8416]], "relaxed_in": "r²SCAN+U (U = 1.7 eV on Mn)", "before_relaxation": {"source": "a measured one from the Crystallography Open Database", "space_group": "P2_12_12_1", "cell": {"a": 4.881, "b": 5.811, "c": 14.115}, "sites": [["Ba", "4a", 0.2383, 0.1345, 0.161], ["Mn", "4a", 0.1606, 0.1185, 0.4155], ["F", "4a", 0.0013, 0.8901, 0.4835], ["F", "4a", 0.0587, 0.872, 0.0035], ["F", "4a", 0.1302, 0.624, 0.1653], ["F", "4a", 0.1858, 0.1205, 0.8226], ["F", "4a", 0.2017, 0.6407, 0.8441]]}}, "values": {"formation_energy_eV_per_atom": -3.454, "energy_above_hull_meV_per_atom": 0, "band_gap_eV": 1.92, "gap_is_direct": true, "least_direct_gap_eV": 1.92, "density_g_per_cm3": 4.79, "volume_Å3_per_atom": 14.22, "magnetic_order": "ferromagnetic", "kind_of_order_is_decided_in_this_method": false, "net_moment_μB_per_formula_unit": 4.0, "dimensions_of_bonding": 3, "is_polar": false, "nearest_neighbours_Å": {"Mn–F": 1.84, "Ba–F": 2.63}, "neighbours": {"Ba": "12 F at 2.63 to 3.07 Å [BaF₁₂ cuboctahedron]", "Mn": "6 F at 1.84 to 2.16 Å [MnF₆ octahedron, uneven bonds, angles 83 to 100°]", "F1": "1 Mn at 1.84 Å and 2 Ba at 2.78 and 2.82 Å", "F2": "2 Mn at 1.87 and 2.16 Å (137° apart) and 1 Ba at 2.83 Å", "F3, F4 and F5": "1 Mn at 1.86 to 2.07 Å and 3 Ba at 2.63 to 3.07 Å"}, "shortest_distances_of_other_pairs_Å": {"Ba–Mn": 3.57, "Mn–Mn": 3.74}, "lowest_mixture_of_other_formulas": [{"formula": "BaMn2F8", "space_group": "C2", "share_of_atoms": 0.786, "formation_energy_eV_per_atom": -3.216, "structure_is_by_analogy": true}, {"formula": "BaF2", "space_group": "Fm-3m", "share_of_atoms": 0.214, "formation_energy_eV_per_atom": -4.197, "structure_is_from": "the Materials Project"}], "energy_above_that_mixture_meV_per_atom": -27}, "measured": ["Measured at an unlisted temperature: a = 4.881 Å, b = 5.811 Å and c = 14.115 Å (Bukovec and Hoppe, Zeitschrift für anorganische und allgemeine Chemie 509, 138, 1984; COD 1535657). The relaxed volume is 0.5% smaller. In the measured cell, the relaxed fractional coordinates put every atom within 0.10 Å of its measured place.", "Measured: volume 14.30 Å³/atom (diffraction)."], "notes_on_the_results": {"notes": ["DFT reaches this structure both by itself and after a learned potential has taken the relaxation's first steps. No distortion of lower symmetry was looked for, except any that an order of spins or orbitals brings, so the crystal may be unstable against one.", "Through its 12 F, Ba shares faces with 2 Ba and 3 Mn, edges with 4 Ba and 1 Mn, and corners with 4 Ba and 2 Mn. Through its 6 F, Mn shares faces with 3 Ba, an edge with 1 Ba, and corners with 2 Ba and 2 Mn (Mn–F–Mn 137°).", "Another structure of this formula, one built by analogy with a form of CaMnF₅, in space group C2/c, lies 51 meV per atom above the crystal.", "Not all of this formula's structures in our list were calculated, and another may lie nearer to the crystal in energy than the one that is 51 meV per atom higher.", "The relaxed crystal is itself among the listed phases, one from the Materials Project, and the Materials Project or the COD lists a sample in its space group.", "The magnetic order is undecided, since the lowest states are too close to rank with confidence.", "The gap depends on the order: in r²SCAN+U and on the same k-points, another state, with opposed spins and no net moment, has a gap that is 0.11 eV wider.", "Occupations of the d shells' natural orbitals, out of 1 for each spin, with U = 1.7 eV on Mn: Mn, majority 1.00 × 2, 0.99, 0.98, 0.37 and minority 0.22, 0.13, 0.08, 0.07, 0.06.", "The electrons with a U may settle in several states, and this is the lowest that a search found in this cell.", "The band gap is direct, at Γ. Both edges of the gap belong to the majority spin. The conduction bands are as low at a point near k = (0.26, 0, 0), to within 0.01 eV. Here k is in the reciprocal axes of the conventional cell."]}, "run_times": {"relaxation_and_ground_state": ["The learned potential PET-OMat, first guess at the structure, which DFT may not use (28 atoms): 14 s on 4 vCPUs (AMD EPYC).", "r²SCAN+U single point, 11 runs (28 atoms, spin-polarised): from 26 s (12 k-points, light settings) to 48 s (30 k-points, light settings) on 4 vCPUs (AMD EPYC), summing to 7.2 min.", "r²SCAN+U single point, 19 runs (spin-polarised): from 14 s (28 atoms, 24 k-points, light settings) to 7.4 min (112 atoms, 48 k-points) on 16 vCPUs, summing to 18 min.", "r²SCAN+U search for the lowest filling of the orbitals, 3 runs (28 atoms, 9 k-points, spin-polarised, light settings): 28 to 35 s each on 4 vCPUs (AMD EPYC), summing to 95 s.", "r²SCAN+U relaxation, 4 runs (spin-polarised): from 17 s (28 atoms, 18 k-points, 5 steps) to 1.8 min (112 atoms, 8 k-points, 6 steps) on 16 vCPUs (AMD EPYC), summing to 3.0 min.", "r²SCAN+U single point with band energies, 2 runs (28 atoms, 192 k-points, spin-polarised): 76 s (bands at 50 k-points) and 76 s (bands at 11 k-points) on 16 vCPUs (AMD EPYC).", "Together these used 6.9 vCPU-hours."]}}